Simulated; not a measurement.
{"formula": "MgP2", "space_group": "Cmce", "property": "spin–orbit splittings at the band edges", "method": {"name": "r²SCAN with spin–orbit coupling", "program": "dft", "known_error": "In our tests on 11 semiconductors with no atom heavier than tellurium, r²SCAN's split-off energies were typically 5% under the measured ones (in Carrier and Wei, arXiv:cond-mat/0403409), while its gaps are usually too narrow, and its spin splittings have had only one test against measurement (Sakano et al., arXiv:1205.3005)."}, "notes": ["The bands, and so the gap, were made self-consistent with spin–orbit coupling, with no atom moved.", "The crystal has an inversion, which with time reversal keeps every level twofold, so no band's spins are split.", "Coordinates of k are in the reciprocal axes of the conventional cell."], "caution": "The crystal's structure or ground state is in some doubt; see the notes after the results.", "structure": {"cell": {"a": 7.445, "b": 8.331, "c": 10.891}, "sites": [["Mg", "4a", 0, 0, 0], ["Mg", "8f", 0, 0.1859, 0.357], ["P", "8f", 0, 0.2212, 0.6141], ["P", "16g", 0.2303, 0.0632, 0.6501]], "relaxed_in": "r²SCAN", "starting_structure": "a guess, made by putting other elements into another crystal's structure, and relaxing or resizing it with learned potentials"}, "values": {"r²SCAN_gap_without_the_coupling_eV": 0.98, "r²SCAN_gap_with_the_coupling_eV": 0.98, "valence_top_at": "zone-boundary point k = (0, 1, 0)", "conduction_bottom_at": "zone-boundary point k = (0, 1, 0)", "valence_spin_splitting_meV": 0, "valence_spin_splitting_coefficient_α_eV_Å": 0, "conduction_spin_splitting_meV": 0, "conduction_spin_splitting_coefficient_α_eV_Å": 0}, "ground_state": {"method": "r²SCAN", "program": "dft", "energy_above_hull_meV_per_atom": 66, "magnetic_order": "none"}, "notes_on_the_results": {"notes": ["Without the coupling, neither edge is a threefold level that lies clear of the other bands, so no split-off energy is given.", "The remaining notes are on the crystal's structure and ground state.", "Another structure of this formula, one built by analogy with a form of ZnP₂, in space group P4_32_12, lies 5 meV per atom below the crystal.", "At its size, the gap in r²SCAN is typically 20 to 40% too narrow, by our tests, and can be under half the real one."]}, "run_times": {"this_property": ["r²SCAN+SOC single point with band energies (18 atoms, 48 k-points, with a search for the band edges over many further k-points): 13 s on 16 vCPUs (AMD EPYC)."]}}